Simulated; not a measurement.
{"subject": "Diffusion of one Ti adatom on bare wurtzite ZnO(10-10)", "series": ["Adatoms on bare wurtzite ZnO(10-10), in which the adatom changes", "Ti adatoms on bare faces of compounds and semiconductors, in which the substrate changes"], "substrate": "The cell has Zn₆₄O₆₄ and one adatom, in 12.90 × 10.39 Å at 90°, and is 24.8 Å high. The slab was cut from the bulk crystal, with 4 bilayers, of which the lowest 2 are held. Its back is bare. Its lattice constants are r²SCAN+rVV10's. The clean slab was relaxed in each semilocal method, also from one random shake, which found nothing lower by over 0.02 eV.", "method": {"r²SCAN+rVV10": "Plane-wave PAW in the DFT code, with a cutoff of 570 eV (the middle of a smooth one), 2 × 2 k-points shifted off Γ, Gaussian smearing of 0.01 eV extrapolated to zero, and a dipole correction. Spin is collinear, with a free moment. Each site and saddle is converged to 0.03 eV/Å on DFT's own forces, and each saddle's DFT curvature along its path is negative or nearly zero, unless a doubt says otherwise. Forces had an SCF tolerance of 1e-6 eV an atom, which is looser than the default. Each energy had the default, and the program's search for lower electronic states.", "rev-vdW-DF2": "Converged in the same way in the same cell, with a cutoff of 510 eV. r²SCAN+rVV10's points didn't give its barriers, so it had a search of its own, from those paths.", "PBEsol": "Converged in the same way in the same cell, with a cutoff of 510 eV. r²SCAN+rVV10's points didn't give its barriers, so it had a search of its own, from those paths.", "HSE06+D3(BJ)": "Single points on r²SCAN+rVV10's structures, at 510 eV, with the search for lower electronic states. D3 has its published weights, under which its coefficients can jump along a path, so the barriers are HSE06's without it. Only each route's highest saddle was repeated.", "search": "The learned potential PET-MAD-S v1.6.0 and then PET-OMat-S v1.0.0, corrected to this case's 71 r²SCAN+rVV10 points, proposed the structures. From 18 unlike places it found 3 sites and traced 5 paths between sites. Exchange with the surface's atoms isn't covered. Every energy here is DFT's, but which sites a saddle joins, and the stability of each point in other directions, rest on that corrected potential. Further rounds let routes stop at minima beneath the surface that lie above the lowest site, but DFT converged no lower route, so the sites and routes are the earlier rounds'.", "left_out": "The energies have no zero-point or thermal part, and no spin–orbit coupling. The cell is neutral, and the surface has no defects but those named."}, "known_errors": ["Against 87 measured barriers on flat faces, mostly of metals, r²SCAN+rVV10's median error is 26% (0.08 eV), more often too high than too low, which misses our mark of 20%. Between cases that share an adatom or a substrate and differ by over 0.1 eV, it has the right order in 169 of 186 pairs, with a mean error of 47% of the mean difference. The measurements have errors too, and those of different laboratories sometimes differ severalfold. Only 9 of them aren't on metals (Ge(001), Si(001), TiO2(110), graphene), and there the median error is 31% (0.09 eV), or 26% in PBEsol.", "Against 26 measured adsorption energies of metal atoms, nearly all on metals, r²SCAN+rVV10's median error is 26% (0.53 eV; always guessing the measured median gives 15%), and it binds too strongly in 21. That misses our mark of 10%.", "A harder search from other starts, begun on another potential, was made for 19 random cases of this sort (4 slower ones, on the less symmetric faces above all, had not ended, and may do worse). It changed 1 of 18 barriers by over 0.03 eV (+0.12 eV), and 3 more had a value in only one of the searches. Rearranged structures are only met by chance, and it met one over 0.1 eV below the usual search's lowest in 4 of those cases. In one its lowest site was 0.1 eV (3%) lower.", "Thicker or wider slabs of this sort weren't tried with an adatom."], "meanings": "An adsorption energy is from the clean slab and the free atom, and is negative where the atom binds. A barrier for hopping is the highest saddle on the lowest route that was found from the adatom's lowest site to a copy of it, less that site's energy. A structure counts as rearranged, and not as a site, if an atom of the slab has left its place, or if the adatom lies over 2 Å below where it would touch the slab from above (by covalent radii).", "doubts": ["Some of these results are doubtful; see the notes after them."], "energies_eV": {"barrier for hopping, in the easiest direction": {"r²SCAN+rVV10": 1.006, "rev-vdW-DF2": 1.251, "PBEsol": 1.314, "HSE06": 0.681}, "adsorption energy": {"r²SCAN+rVV10": -4.259, "rev-vdW-DF2": -4.94, "PBEsol": -5.019, "HSE06+D3(BJ)": -3.878}, "adsorption energy in the rearranged structure": {"r²SCAN+rVV10": -7.216}}, "not_found": ["r²SCAN+rVV10 has no barrier for hopping in any other direction, as it didn't converge on a saddle at the top of the path.", "rev-vdW-DF2 has no barrier for hopping in any other direction, as its search found no stable site or no path for that.", "PBEsol has no barrier for hopping in any other direction, as the paths that were tried lead down into a rearranged structure."], "agreement_between_methods": ["The barrier for hopping spans 0.633 eV among these 4 methods, or 60% of their mean size.", "The adsorption energy spans 1.141 eV among these 4 methods, or 25% of their mean size.", "They agree on the sign of each energy that more than one of them gives."], "routes_in_r²SCAN+rVV10": {"barrier for hopping, in the easiest direction": "The route runs along [1-210]. On the corrected potential the route has 3 moves, of 0.6, 1.4 and 1.4 Å, and advances by (3.2, 0.0) Å."}, "sites_and_saddles_in_r²SCAN+rVV10": {"lowest site": {"nearest_neighbours_A": "1 O at 1.77, 1 O at 1.90, 1 Zn at 2.61, 1 Zn at 2.63", "height_over_the_clean_slab's_outermost_atom_A": 1.25, "most_displaced_atom_of_the_slab": "Zn, by 0.80 Å", "adatom's_Bader_charge_e": 1.36, "adatom's_Hirshfeld_moment_muB": 1.09, "cell's_moment_muB": 2.0, "highest_filled_and_lowest_empty_level_at_the_sampled_k_points_from_the_vacuum_eV": {"HSE06+D3(BJ)": [-3.2, -3.05]}, "atoms_around_the_adatom_A": "Ti 0.00 0.00 0.00; O -1.21 0.74 -1.05; O 1.61 0.11 -1.01; Zn -1.22 -2.09 -0.98; Zn 0.30 1.00 -2.41; Zn 1.84 -1.76 -1.59; O 0.24 -2.41 -2.33; O 0.33 2.91 -2.23; Zn -2.97 0.85 -2.05; O 0.29 0.19 -4.10; Zn 3.48 0.81 -2.03; Zn -1.33 3.65 -1.58"}, "saddle of the hop in the easiest direction": {"energy_over_the_lowest_site_eV": 1.006, "nearest_neighbours_A": "1 O at 1.80, 1 Zn at 2.61", "height_over_the_clean_slab's_outermost_atom_A": 1.61, "most_displaced_atom_of_the_slab": "Zn, by 1.26 Å, with its neighbours 1 O at 2.06, 1 O at 2.09, 1 O at 2.20, 1 Ti at 2.61 Å", "adatom's_Bader_charge_e": 1.05, "adatom's_Hirshfeld_moment_muB": 1.89, "cell's_moment_muB": 2.0, "highest_filled_and_lowest_empty_level_at_the_sampled_k_points_from_the_vacuum_eV": {"r²SCAN+rVV10": [-3.89, -3.68], "HSE06+D3(BJ)": [-4.19, -3.33]}, "adatom's_rough_share_of_the_motion_along_the_path": 0.89, "atoms_around_the_adatom_A": "Ti 0.00 0.00 0.00; O -0.42 1.04 -1.41; Zn -0.46 -2.24 -1.25; Zn 1.18 1.28 -2.53; O 2.70 0.61 -1.57; Zn -2.06 1.24 -2.43; Zn 2.68 -1.22 -1.91; O 1.13 -2.06 -2.60; O -2.05 -2.06 -2.55; O -3.65 0.62 -1.59"}, "other site 1": {"energy_over_the_lowest_site_eV": 0.996, "nearest_neighbours_A": "1 O at 1.80, 1 Zn at 2.61", "height_over_the_clean_slab's_outermost_atom_A": 1.69, "most_displaced_atom_of_the_slab": "Zn, by 1.25 Å, with its neighbours 2 O at 2.08, 1 O at 2.21, 1 Ti at 2.61 Å", "adatom's_Bader_charge_e": 1.0, "adatom's_Hirshfeld_moment_muB": 1.96, "cell's_moment_muB": 2.0, "highest_filled_and_lowest_empty_level_at_the_sampled_k_points_from_the_vacuum_eV": {"r²SCAN+rVV10": [-3.95, -3.7]}, "atoms_around_the_adatom_A": "Ti 0.00 0.00 0.00; O 0.00 1.04 -1.47; Zn 0.00 -2.25 -1.33; Zn 1.62 1.24 -2.54; Zn -1.62 1.24 -2.54; O 3.19 0.60 -1.67; O -3.19 0.60 -1.67; O 1.59 -2.08 -2.66; O -1.59 -2.08 -2.65; Zn 3.14 -1.23 -1.99; Zn -3.14 -1.23 -1.99"}, "rearranged structure": {"energy_over_the_lowest_site_eV": -2.957, "place": "beneath the surface", "nearest_neighbours_A": "1 O at 1.80, 1 O at 1.81, 2 O at 1.86", "height_over_the_clean_slab's_outermost_atom_A": -0.9, "most_displaced_atom_of_the_slab": "Zn, by 3.29 Å, with its neighbours 1 O at 1.94, 2 O at 1.96, 1 O at 2.03, 1 Zn at 3.05, 1 Zn at 3.06, 1 Zn at 3.09, 1 Zn at 3.19, 1 Zn at 3.21, 1 Zn at 3.23, 1 Zn at 3.25, 1 O at 3.26, 1 Zn at 3.26, 1 Ti at 3.29 Å", "adatom's_Bader_charge_e": 2.21, "adatom's_Hirshfeld_moment_muB": 0.0, "highest_filled_and_lowest_empty_level_at_the_sampled_k_points_from_the_vacuum_eV": {"r²SCAN+rVV10": [-3.83, -3.12]}, "atoms_around_the_adatom_A": "Ti 0.00 0.00 0.00; O -1.50 -0.63 0.77; O 1.51 -0.62 0.77; O 0.00 1.86 0.01; O 0.00 -0.61 -1.76; Zn 1.65 -2.55 0.62; Zn -1.66 -2.55 0.63; O 0.00 -3.20 -0.02; Zn 3.29 0.00 0.00; Zn -1.69 -0.05 -2.83; Zn 1.68 -0.04 -2.83; Zn -3.31 -0.03 0.05; Zn 1.68 2.81 0.58; Zn -1.66 2.82 0.58; Zn -0.01 -2.68 -1.97; Zn 0.00 2.63 -2.05; O -3.22 1.91 -0.02; O -1.61 1.90 -2.82; O 1.63 1.91 -2.81; O 3.24 1.93 -0.02; O 3.23 -0.70 -1.83; O -3.23 -0.68 -1.83"}}, "in_the_other_searches": {"rev-vdW-DF2": {"lowest site": {"nearest_neighbours_A": "1 O at 1.77, 1 O at 1.88, 1 Zn at 2.61", "size_of_the_adatom's_moment_muB": 1.01}, "saddle of the easiest hop": {"nearest_neighbours_A": "1 O at 1.75, 1 Zn at 2.60", "size_of_the_adatom's_moment_muB": 1.63}}, "PBEsol": {"lowest site": {"nearest_neighbours_A": "1 O at 1.76, 1 O at 1.88, 1 Zn at 2.59, 1 Zn at 2.61", "size_of_the_adatom's_moment_muB": 1.01}, "saddle of the easiest hop": {"nearest_neighbours_A": "1 O at 1.73, 1 Zn at 2.58", "size_of_the_adatom's_moment_muB": 1.58}}}, "clean_surface": {"band_edges_on_a_Γ_centred_2x2_mesh_from_the_vacuum_eV": {"r²SCAN+rVV10": [-5.91, -4.65], "HSE06+D3(BJ)": [-6.7, -4.17]}, "the_same_at_the_k_points_of_the_adatom's_runs,_which_can_miss_the_edges": {"r²SCAN+rVV10": [-6.07, -4.2], "HSE06+D3(BJ)": [-6.86, -3.74]}}, "free_atom": {"moment_muB": {"r²SCAN+rVV10": 4.0, "rev-vdW-DF2": 3.5, "PBEsol": 4.0, "HSE06+D3(BJ)": 2.0}, "note": "Each is that method's lowest state, while the real atom has 2 unpaired electrons (by ASE's table)."}, "notes_on_the_results": {"doubts": ["rev-vdW-DF2 converged on a lower minimum than the one given, which the search's last paths don't include, so it may have missed a lower site.", "PBEsol converged on a lower minimum than the one given, which the search's last paths don't include, so it may have missed a lower site.", "The search met a structure in which the atom has gone beneath the surface, or displaced or reacted with its atoms, and which is 2.96 eV lower in r²SCAN+rVV10, 3.39 eV lower in rev-vdW-DF2 and 3.57 eV lower in PBEsol. So any barriers are those of a metastable adatom, and the barrier to that structure, which wasn't calculated, may be lower.", "In r²SCAN+rVV10 and PBEsol a path between sites that is lower than the hop leads down into a rearranged structure, on the corrected potential. It wasn't counted as a hop, so the atom may well sink or react before it hops, and no rates are given.", "In r²SCAN+rVV10 the lowest site has partly filled or nearly touching levels, so the energy and moment there may depend on the cell and the k-mesh, and no polaron was sought.", "For the lowest site, the program warned in HSE06+D3(BJ) that the gap may close between the k-points."]}, "run_times": ["r²SCAN+rVV10 relaxation of a clean slab (128 atoms): 177 s on 16 vCPUs (AMD EPYC).", "search for sites and paths on the learned potential PET-MAD-S v1.6.0 (129 atoms): 769 s on 8 vCPUs (AMD EPYC).", "r²SCAN+rVV10 single points that steer the search in the DFT code, 14 runs (129 atoms): 241 to 1,265 s each on 16 vCPUs (AMD EPYC).", "search for sites and paths on the learned potential PET-OMat-S v1.0.0, corrected to the DFT points so far, 14 runs (129 atoms): 165 to 1,981 s each on 8 vCPUs (AMD EPYC, Intel Xeon).", "r²SCAN+rVV10 points that settle a minimum, and its search for lower states, in the DFT code, 4 runs (129 atoms): 394 to 644 s each on 16 vCPUs (AMD EPYC).", "r²SCAN+rVV10 points that settle a saddle, and its search for lower states, in the DFT code, 6 runs (129 atoms): 538 to 1,820 s each on 16 vCPUs (AMD EPYC).", "search for sites and paths on the learned potential PET-OMat-S v1.0.0, corrected to the DFT points so far, 5 runs (129 atoms): 155 to 5,139 s each on 16 vCPUs (AMD EPYC, Intel Xeon).", "r²SCAN+rVV10 single points that steer the search in the DFT code (129 atoms): 23 s on one H100.", "r²SCAN+rVV10 points that settle a minimum, and its search for lower states, in the DFT code (129 atoms): 68 s on one H100.", "r²SCAN+rVV10 single point of a clean slab, with the search for lower states, in the DFT code (128 atoms): 124 s on 16 vCPUs (AMD EPYC).", "r²SCAN+rVV10 states of a free atom in the DFT code (1 atoms): 54 s on 8 vCPUs (AMD EPYC).", "r²SCAN+rVV10 single point of a clean slab, for its band edges, in the DFT code (128 atoms): 7 s on one H200.", "r²SCAN+rVV10 single points for the adatom's vibrations in the DFT code, 2 runs (129 atoms): 488 to 972 s each on 16 vCPUs (AMD EPYC).", "rev-vdW-DF2 relaxation of a clean slab, 2 runs (128 atoms): 33 to 136 s each on 16 vCPUs (AMD EPYC).", "rev-vdW-DF2 single point of a clean slab, with the search for lower states, in the DFT code (128 atoms): 88 s on 16 vCPUs (AMD EPYC).", "rev-vdW-DF2 states of a free atom in the DFT code (1 atoms): 124 s on 8 vCPUs (AMD EPYC).", "rev-vdW-DF2 points that settle a minimum, and its search for lower states, in the DFT code, 3 runs (129 atoms): 385 to 895 s each on 16 vCPUs (AMD EPYC).", "rev-vdW-DF2 points that settle a saddle, and its search for lower states, in the DFT code, 3 runs (129 atoms): 523 to 740 s each on 16 vCPUs (AMD EPYC).", "rev-vdW-DF2 single points that steer the search in the DFT code, 7 runs (129 atoms): 142 to 362 s each on 16 vCPUs (AMD EPYC).", "PBEsol relaxation of a clean slab, 2 runs (128 atoms): 18 to 107 s each on 16 vCPUs (AMD EPYC).", "PBEsol single point of a clean slab, with the search for lower states, in the DFT code (128 atoms): 101 s on 16 vCPUs (AMD EPYC).", "PBEsol states of a free atom in the DFT code (1 atoms): 69 s on 8 vCPUs (AMD EPYC).", "PBEsol points that settle a minimum, and its search for lower states, in the DFT code, 3 runs (129 atoms): 405 to 834 s each on 16 vCPUs (AMD EPYC).", "PBEsol points that settle a saddle, and its search for lower states, in the DFT code, 3 runs (129 atoms): 340 to 688 s each on 16 vCPUs (AMD EPYC).", "PBEsol single points that steer the search in the DFT code, 5 runs (129 atoms): 146 to 276 s each on 16 vCPUs (AMD EPYC).", "HSE06+D3(BJ) single point of a clean slab, with the search for lower states, in the DFT code (128 atoms): 51 s on one H200.", "HSE06+D3(BJ) states of a free atom in the DFT code (1 atoms): 41 s on 8 vCPUs (AMD EPYC).", "HSE06+D3(BJ) single point of a clean slab, for its band edges, in the DFT code (128 atoms): 11 s on one H200.", "HSE06+D3(BJ) single points, with the search for lower states, in the DFT code (129 atoms): 193 s on one H100."]}